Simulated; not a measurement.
{"formula": "Li2ZnSn", "space_group": "Fm-3m", "property": "Seebeck coefficient against doping and temperature", "of": {"carriers": "holes"}, "method": {"name": "Boltzmann equation at a constant relaxation time, on HSE06's bands with spin–orbit coupling, as our own script fitted them to its levels and r²SCAN's", "program": "The DFT code and BoltzTraP2 26.3.1", "known_error": "In our tests on five undoped semimetals at 300 K, it had the wrong sign in two, and missed the measured coefficients by 8 to 79 μV/K, while it gave another, Fe₂VAl, a false gap of about 1 eV. In later tests with the DFT code on ScAs and WSi₂, whose bands overlap by over 1 eV, it had the right signs, and missed their small coefficients by up to 7 μV/K. Our only test on a doped crystal whose bands overlap by over 0.1 eV in r²SCAN was Cu₃SbSe₄, which is really a semiconductor, and there it missed measured coefficients by up to 370 μV/K."}, "notes": ["Each mass is that of one parabolic band with as many holes and the same conductivity or Seebeck coefficient. Those are of the holes alone, and count the undoped crystal's own among them.", "While one sign of carrier conducts, the coefficient depends on how the relaxation time changes with energy, and not on its length. The second set of values has scattering in proportion to the density of states, which in doped crystals missed measurements by more, nearly always falling short, and sometimes had the wrong sign. Among undoped semimetals it had the measured sign in CoSi, NbP, NbAs, TaAs and ScAs, but on r²SCAN's bands not in Fe₂VAl.", "Doping only moves the Fermi level in the static crystal's bands, which is crude at 10²¹ per cm³. Phonon drag and polarons are left out, and whether the crystal can be so doped or so heated isn't calculated.", "The remaining notes are on the crystal's structure and ground state.", "A real form can lie above another if it is made at high pressure or temperature. DFT can also misrank two forms, as r²SCAN puts rutile above anatase, and hcp Co above bcc."], "caution": "Some of these results are doubtful; see the notes after them.", "values": {"net_doping_per_cm3": [1e+18, 1e+19, 1e+20, 1e+21], "seebeck_coefficient_microvolt_per_K": {"300 K": [1, 1, 1, 1], "600 K": [3, 3, 3, 3], "900 K": [5, 5, 5, 5]}, "seebeck_coefficient_with_scattering_by_density_of_states_microvolt_per_K": {"300 K": [1, 1, 1, -2], "600 K": [2, 2, 1, -2], "900 K": [2, 2, 2, -2]}, "conductivity_over_relaxation_time_1e18_per_ohm_m_s": {"300 K": [990, 990, 990, 1000], "600 K": [990, 990, 990, 1000], "900 K": [990, 990, 1000, 1000]}, "undoped_seebeck_coefficient_microvolt_per_K": {"300 K": 1, "600 K": 3, "900 K": 5}, "undoped_seebeck_coefficient_with_scattering_by_density_of_states_microvolt_per_K": {"300 K": 1, "600 K": 2, "900 K": 2}, "undoped_conductivity_over_relaxation_time_1e18_per_ohm_m_s": {"300 K": 990, "600 K": 990, "900 K": 990}, "undoped_carriers_of_each_sign_per_cm3": {"300 K": 5.3e+21, "600 K": 5.3e+21, "900 K": 5.4e+21}, "fermi_level_below_the_valence_band_top_eV": {"300 K": [0.85, 0.85, 0.86, 0.93], "600 K": [0.85, 0.85, 0.86, 0.93], "900 K": [0.85, 0.85, 0.86, 0.92]}, "conductivity_mass_in_electron_masses": {"300 K": [0.33, 0.33, 0.33, 0.34], "600 K": [0.33, 0.33, 0.33, 0.34], "900 K": [0.33, 0.33, 0.33, 0.34]}, "seebeck_mass_in_electron_masses": {"300 K": [0.84, 0.84, 0.84, 0.86], "600 K": [0.88, 0.88, 0.88, 0.9], "900 K": [0.9, 0.9, 0.9, 0.9]}, "highest_power_factor_over_relaxation_time_1e10_W_per_m_K2_s": {"300 K": 0.25, "600 K": 1.1, "900 K": 2.4}, "doping_at_that_power_factor_per_cm3": {"300 K": 3e+20, "600 K": 1e+21, "900 K": 1e+21}, "seebeck_coefficient_at_that_power_factor_microvolt_per_K": {"300 K": 2, "600 K": 3, "900 K": 5}, "overlap_of_these_bands_eV": 3.38}, "structure": {"cell": {"a": 6.444}, "sites": [["Li", "8c", 0.25, 0.25, 0.25], ["Zn", "4a", 0, 0, 0], ["Sn", "4b", 0.5, 0.5, 0.5]], "relaxed_in": "r²SCAN", "starting_structure": "a calculated one from the Materials Project"}, "ground_state": {"method": "r²SCAN", "program": "dft", "energy_above_hull_meV_per_atom": 112, "magnetic_order": "none"}, "notes_on_the_results": {"notes": ["The bands are r²SCAN's, corrected by a fit to HSE06's own levels at 78 k-points. Near the edges the fit misses a point that is left out of it by about 13 meV, on average.", "The bands have an overlap of 3.38 eV, against an overlap of 3.14 eV in r²SCAN with spin–orbit coupling. A narrow gap or an overlap can change much with the method, and these results with it.", "Within 0.3 eV of their top, the valence bands have maxima at a point near k = (0.27, 0.27, 0) (12 valleys), at Γ (one valley, 0.10 eV lower) and at Γ (one valley, 0.23 eV lower). Here k is in the reciprocal axes of the conventional cell. Valleys with a barrier of under 15 meV between them count as one.", "BoltzTraP2 interpolated the bands from 638 k-points that symmetry leaves distinct, and misses further points in and around the overlap by about 4 meV.", "If the real crystal has a gap, even HSE06 may leave it too narrow or closed, since the structure was relaxed without one, which can move the bonds that set it.", "The undoped crystal's own electrons and holes change the coefficient by 10 μV/K or more up to 10²¹ per cm³ at 300 K, up to 10²¹ at 600 K and up to 10²¹ at 900 K, and the second set's often at heavier doping and lower temperature too. Those values hang on the overlap, and on giving electrons and holes the same relaxation time.", "The undoped values hang on the overlap, and the coefficient above all on the assumption that electrons and holes have the same relaxation time.", "The highest power factor is sought among the dopings of 10¹⁷ to 10²¹ per cm³ that give the coefficient the carriers' own sign, and leave the Fermi level within 0.5 eV of the overlap. At 600 and 900 K it is still rising at one of those limits. At 300, 600 and 900 K its coefficient is under 100 μV/K in size, so the carriers' own conduction of heat would leave a poor thermoelectric.", "The remaining notes are on the crystal's structure and ground state.", "Another structure of this formula, one from the Materials Project in space group F-43m, lies 101 meV per atom below the crystal."]}, "run_times": {"this_property": ["r²SCAN+SOC single point with band energies, 4 runs (4 atoms, 9×9×9 k-mesh): from 9 s (bands at 29 k-points) to 12 s (bands at 33 k-points) on 4 vCPUs (Intel Xeon), summing to 44 s.", "r²SCAN+SOC single point with band energies, 3 runs (4 atoms, 9×9×9 k-mesh): from 11 s (bands at 152 k-points) to 15 s (bands at 250 k-points) on 16 vCPUs (Intel Xeon), summing to 40 s.", "Gaussian-process model of a hybrid's correction to the bands, 4 runs: 2 s each on 4 vCPUs (AMD EPYC), summing to 8 s.", "HSE06+SOC single point with band energies, 3 runs (4 atoms, 5×5×5 k-mesh, light settings): from 20 s (bands at 20 k-points) to 34 s (bands at 28 k-points) on 16 vCPUs (Intel Xeon), summing to 81 s.", "BoltzTraP2, band interpolation and Boltzmann transport (4 atoms, 5 bands, 638 irreducible k-points): 33 s on 4 vCPUs (AMD EPYC).", "BoltzTraP2, band interpolation and search for valleys (4 atoms, 5 bands, 638 irreducible k-points): 27 s on 4 vCPUs (AMD EPYC).", "Together these used 40 vCPU-minutes."]}}